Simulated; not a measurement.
{"formula": "Sn3WO6", "space_group": "C2/c", "property": "spin–orbit splittings at the band edges", "method": {"name": "r²SCAN with spin–orbit coupling", "program": "dft", "known_error": "In our tests on 11 semiconductors with no atom heavier than tellurium, r²SCAN's split-off energies were typically 5% under the measured ones (in Carrier and Wei, arXiv:cond-mat/0403409), while its gaps are usually too narrow, and its spin splittings have had only one test against measurement (Sakano et al., arXiv:1205.3005)."}, "notes": ["The bands, and so the gap, were made self-consistent with spin–orbit coupling, with no atom moved.", "The crystal has an inversion, which with time reversal keeps every level twofold, so no band's spins are split.", "Coordinates of k are in the reciprocal axes of the conventional cell.", "The remaining notes are on the crystal's structure and ground state.", "The gap in r²SCAN+rVV10 is typically 20 to 30% too narrow, by our tests."], "structure": {"cell": {"a": 12.684, "b": 8.04, "c": 13.693, "beta": 111.49}, "sites": [["Sn", "8f", 0.0733, 0.1262, 0.1171], ["Sn", "8f", 0.1624, 0.4364, 0.3721], ["Sn", "8f", 0.1668, 0.1494, 0.8844], ["W", "8f", 0.0792, 0.3689, 0.5913], ["O", "8f", 0.0441, 0.1453, 0.5432], ["O", "8f", 0.0455, 0.4004, 0.0796], ["O", "8f", 0.0634, 0.3568, 0.8799], ["O", "8f", 0.1707, 0.3417, 0.722], ["O", "8f", 0.1869, 0.3926, 0.5307], ["O", "8f", 0.2101, 0.1407, 0.0596]], "relaxed_in": "r²SCAN+rVV10", "starting_structure": "a calculated one from the Materials Project"}, "values": {"r²SCAN_gap_without_the_coupling_eV": 2.13, "r²SCAN_gap_with_the_coupling_eV": 2.1, "valence_top_at": "near k = (0, 0.25, 0)", "conduction_bottom_at": "near k = (0, 0.17, 0)", "valence_spin_splitting_meV": 0, "valence_spin_splitting_coefficient_α_eV_Å": 0, "conduction_spin_splitting_meV": 0, "conduction_spin_splitting_coefficient_α_eV_Å": 0}, "ground_state": {"method": "r²SCAN+rVV10", "program": "dft", "energy_above_hull_meV_per_atom": 35, "magnetic_order": "none"}, "notes_on_the_results": {"notes": ["Without the coupling, neither edge is a threefold level that lies clear of the other bands, so no split-off energy is given."]}, "run_times": {"this_property": ["r²SCAN single point, 2 runs (40 atoms): 50 s (18 k-points) and 70 s (60 k-points) on 4 vCPUs (Intel Xeon).", "r²SCAN single point with band energies (40 atoms, 18 k-points, bands at 52 k-points): 3 s on one H100 GPU.", "r²SCAN single point with band energies (40 atoms, 18 k-points, bands at 21 k-points): 43 s on 4 vCPUs (Intel Xeon 6975P-C).", "r²SCAN+SOC single point with band energies (40 atoms, 18 k-points, with a search for the band edges over many further k-points): 36 s on 16 vCPUs (AMD EPYC).", "Together these used 20 vCPU-minutes and 3 s of an H100."]}}